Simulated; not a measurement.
{"formula": "SrRhGa3", "space_group": "I4mm", "property": "electric field gradients and quadrupole couplings", "method": {"name": "r²SCAN", "program": "dft", "known_error": "In our tests on 74 crystals, 83 quadrupole couplings of various elements lay typically 10% from the measured ones, and within 25% four times in five, though small ones can be far off."}, "notes": ["The gradients are for atoms at rest. Vzz is the tensor's principal value of largest size. A coupling is the size of eQVzz/h, for the isotope's tabulated quadrupole moment Q (Stone, IAEA, INDC(NDS)-0833, 2021). A site's number counts its element's sites in the structure's order."], "caution": "Some of these results are doubtful; see the notes after them.", "structure": {"cell": {"a": 4.366, "c": 10.585}, "sites": [["Sr", "2a", 0, 0, 0], ["Rh", "2a", 0, 0, 0.3679], ["Ga", "2a", 0, 0, 0.6007], ["Ga", "4b", 0, 0.5, 0.2541]], "relaxed_in": "r²SCAN", "starting_structure": "a calculated one from the Open Quantum Materials Database"}, "values": {"sites": {"Sr": {"Vzz_1e21_V_per_m2": 4.09, "asymmetry": 0.0, "isotope": "87Sr", "quadrupole_coupling_size_MHz": 30.2, "highest_NQR_line_MHz": 5.03}, "Rh": {"Vzz_1e21_V_per_m2": 0.43, "asymmetry": 0.0}, "Ga1": {"Vzz_1e21_V_per_m2": -3.97, "asymmetry": 0.0, "Vzz_axis": "along c (towards a neighbouring Rh)", "isotope": "69Ga", "quadrupole_coupling_size_MHz": 16.4, "highest_NQR_line_MHz": 8.2}, "Ga2": {"Vzz_1e21_V_per_m2": 7.32, "asymmetry": 0.32, "Vzz_axis": "at right angles to c", "isotope": "69Ga", "quadrupole_coupling_size_MHz": 30.3, "highest_NQR_line_MHz": 15.4}}}, "ground_state": {"method": "r²SCAN", "program": "dft", "energy_above_hull_meV_per_atom": 63, "magnetic_order": "none"}, "notes_on_the_results": {"notes": ["By Löwdin's projections, Ga1's p orbital along the axis of Vzz holds 0.72 electrons, and the two across it 0.71 each on average; Ga2's p orbital along the axis of Vzz holds 0.58 electrons, and the two across it 0.71 each on average. These counts move charge from anions to cations, so they compare only between sites with like neighbours, and to about 0.03 electron. In our tests an imbalance of under 0.2 electron followed the gradient poorly.", "At Sr and Rh, a coarser mesh of k-points may change the gradient by up to a quarter, or by 0.04 × 10²¹ V/m² where it is small."]}, "run_times": {"this_property": ["r²SCAN single point with electric field gradients, 2 runs (5 atoms): 20 s (1,944 k-points) and 31 s (4,000 k-points) on 4 vCPUs (AMD EPYC).", "r²SCAN single point (5 atoms, 864 k-points): 20 s on 4 vCPUs (AMD EPYC).", "Together these used 4.7 vCPU-minutes."]}}